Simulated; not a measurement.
{"formula": "Sc6N5", "space_group": "C2/m", "property": "optical response and colour of a metal", "method": {"name": "r²SCAN", "program": "dft", "known_error": "In our tests on 21 metals, its reflectance near 633 nm missed the measured one by 4 percentage points in the median, but by 19 to 28 in copper, TiN and AuAl₂, and in an earlier test by 38 in VN."}, "notes": ["The spectrum is that of independent particles, without local fields or spin–orbit coupling. The free electrons' damping isn't calculated, but taken as 0.1 eV. The transitions between bands are smeared by 0.1 eV, and their lifetimes, which would smooth peaks and dips, are left out.", "A reflectance is a flat surface's at normal incidence, and the colour is that of its mirror reflection in daylight. They and ε are means over polarisations. The film is free-standing and has that mean ε, and the sunlight is AM1.5G. The sphere is far smaller than the wavelength, and a value for a range is a mean over photon energy. The dip is the lowest clear local minimum from 390 to 750 nm, and its place is only rough.", "The lowest plasmon is taken as the first energy at which ε₁ rises through zero with an ε₂ under 2, or under 5 if that zero is sharp. The strongest peak of energy loss can lie far higher. Over 8 eV ε₁ often grazes zero, so the plasmon can be many eV wide, and another zero could have counted. Its energy hasn't been tested against measurement."], "structure": {"cell": {"a": 5.537, "b": 9.57, "c": 5.535, "beta": 109.65}, "sites": [["Sc", "4i", 0.2388, 0, 0.7618], ["Sc", "8j", 0.2411, 0.1741, 0.2462], ["N", "2a", 0, 0, 0], ["N", "4g", 0, 0.3333, 0], ["N", "4h", 0, 0.1668, 0.5]], "relaxed_in": "r²SCAN", "starting_structure": "a calculated one, made by putting other elements into a structure from the Materials Project or the Crystallography Open Database and relaxing it with the learned potential PET-OMat"}, "values": {"unscreened_plasma_energy_of_free_electrons_eV": 3.03, "least_unscreened_plasma_energy_over_polarisations_eV": 2.91, "polarisation_of_plasmon_and_onset": "none, as they are those of the mean ε", "lowest_plasmon_eV": 13.28, "interband_onset_eV": null, "reflectance_percent": {"450 nm": 23, "550 nm": 21, "633 nm": 23, "650 nm": 24}, "permittivity_at_633_nm": {"ε1": 3.3, "ε2": 4.7}, "dip_in_reflectance": {"wavelength_nm": 510, "reflectance_percent": 21}, "interband_ε2": {"0.5 eV": 11, "0.75 eV": 9.3, "1 eV": 10, "1.25 eV": 7.7, "1.5 eV": 5.8, "2 eV": 4.4, "3 eV": 4.6, "5 eV": 5.1}, "colour_CIELAB": {"L*": 53, "a*": 3, "b*": -3, "C*": 5}, "sunlight_absorbed_by_an_opaque_piece_percent": 68, "daylight_through_a_10_nm_film_percent": 65, "width_of_hyperbolic_range_eV": 0.0, "absorption_of_a_small_sphere_in_water_um2_per_um3": {"400 to 700 nm": 12, "700 to 1350 nm": 13}, "mean_interband_ε2_from_800_to_2500_nm": 8.7}, "ground_state": {"method": "r²SCAN", "program": "dft", "energy_above_hull_meV_per_atom": 0, "magnetic_order": "none"}, "notes_on_the_results": {"notes": ["The free electrons' plasma energy is 3.03 eV (3.2 perpendicular to the bc plane, 2.9 along b and 2.9 along c). The mean ε₁ first rises through zero at 1.30 eV, but with an ε₂ of 7.5 that is too damped to count as a plasmon. The lowest zero that is sharp, or has little loss, is the plasmon at 13.28 eV.", "Up to 8 eV, the mean ε₂ of the transitions between bands has a local peak of 7.4 at 3.6 eV. It is already over 1 at 0.3 eV, the lowest energy that is looked at, so no onset is given. A clear window, in which it stays under 1 just above the plasmon, is looked for only where the plasmon lies under 5 eV.", "At 633 nm, depending on the polarisation, the reflectance runs from 20 to 26%, a contrast of 7 points by the unrounded values.", "Between 0.5 and 5 eV, a small sphere of it in water absorbs with its most prominent peak at 1.37 eV, where its cross-section for each volume is 16 μm² per μm³ and ε is −0.78 + 6.3i for the polarisation that absorbs most. By 5 eV that cross-section has risen further, to 30. The sphere's plasmon needs ε₁ near −3.5 and a small ε₂.", "From 0.78 eV to 1.41 eV, ε₁ is negative for one polarisation and positive for another, and that is the widest of several such stretches. But to count as hyperbolic it has to be larger in size than ε₂ in both, and no such range is 0.05 eV wide. Within that stretch it comes nearest at 1.31 eV, where ε is −1.5 + 7.6i along b and 1.6 + 7.4i at 32° from a."]}, "run_times": {"this_property": ["r²SCAN single point with independent-particle optics (11 atoms, 8×8×8 k-mesh, 75 empty bands): 7.9 min on 16 vCPUs (Intel Xeon)."]}}